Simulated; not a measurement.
{"series": "A stack of MoS₂, WS₂ and WS₂, from the bottom", "what_changes": "the stacking", "about": "These values are gathered from the members' own records, and the series may have further members that aren't given here. A pair of members is compared in the methods that have both. The methods disagree on it if two put it in opposite orders, each by more than any stated margin, and it's otherwise too close to tell if one is within that margin. Signs are counted likewise. A percentage is null where the mean size is within the margin. Agreement between methods doesn't show that they're right.", "quantities": [{"quantity": "the potential's step, in mV", "methods_and_checks": ["Plane-wave PAW DFT in VASP, for free-standing layers with static nuclei, each in its method's own structure. Any values in HSE06 or the RPA are instead single points on the r²SCAN+rVV10 structures. Each layer's type of structure is assumed, and it may never have been made in that form. A stacking's letters are its planes' sites from the bottom, with capitals for the anions and a space between layers. A step is the electrostatic potential in the vacuum above less that below. r²SCAN+rVV10's steps are 10% off measured ones in bilayers and 20% in thicker stacks, for BN and dichalcogenides. It puts MoS₂'s above those of WS₂, MoSe₂ and WSe₂, where the one study of all four puts it lowest. Binding energies and gaps weren't checked against measurements. "], "members": [{"member": "MoS₂, WS₂ and WS₂, as AbA BaB AbA", "r²SCAN+rVV10": 31.5, "LDA": 40.7, "HSE06-D3(BJ)": 23.9}, {"member": "MoS₂, WS₂ and WS₂, as AbA BaB AcA", "r²SCAN+rVV10": -22.7, "LDA": -37.6, "HSE06-D3(BJ)": -24.7}, {"member": "MoS₂, WS₂ and WS₂, as AbA BaB CbC", "r²SCAN+rVV10": 85.4, "LDA": 119.6, "HSE06-D3(BJ)": 72.5}, {"member": "MoS₂, WS₂ and WS₂, as AbA BcB AbA", "r²SCAN+rVV10": 31.2, "LDA": 39.6, "HSE06-D3(BJ)": 23.0}, {"member": "MoS₂, WS₂ and WS₂, as AbA BcB CaC", "r²SCAN+rVV10": -76.2, "LDA": -118.5, "HSE06-D3(BJ)": -73.5}, {"member": "MoS₂, WS₂ and WS₂, as AbA BcB CbC", "LDA": -39.9, "HSE06-D3(BJ)": -25.5}, {"member": "MoS₂, WS₂ and WS₂, as AbA CaC AbA", "r²SCAN+rVV10": 32.9, "LDA": 45.0, "HSE06-D3(BJ)": 25.6}, {"member": "MoS₂, WS₂ and WS₂, as AbA CaC AcA", "r²SCAN+rVV10": 87.1, "LDA": 123.9, "HSE06-D3(BJ)": 74.3}, {"member": "MoS₂, WS₂ and WS₂, as AbA CaC BcB", "r²SCAN+rVV10": 140.3, "LDA": 202.9, "HSE06-D3(BJ)": 122.2}]}, {"quantity": "the binding energy per interface, in meV/Å²"}, {"quantity": "the gap, in eV", "methods_and_checks": ["Plane-wave PAW DFT in VASP, for free-standing layers with static nuclei, each in its method's own structure. Any values in HSE06 or the RPA are instead single points on the r²SCAN+rVV10 structures. Each layer's type of structure is assumed, and it may never have been made in that form. A stacking's letters are its planes' sites from the bottom, with capitals for the anions and a space between layers. A step is the electrostatic potential in the vacuum above less that below. r²SCAN+rVV10's steps are 10% off measured ones in bilayers and 20% in thicker stacks, for BN and dichalcogenides. It puts MoS₂'s above those of WS₂, MoSe₂ and WSe₂, where the one study of all four puts it lowest. Binding energies and gaps weren't checked against measurements. "], "members": [{"member": "MoS₂, WS₂ and WS₂, as AbA BaB AbA", "r²SCAN+rVV10": 1.076, "LDA": 1.008, "HSE06": 1.446}, {"member": "MoS₂, WS₂ and WS₂, as AbA BaB AcA", "r²SCAN+rVV10": 1.053, "LDA": 0.99, "HSE06": 1.424}, {"member": "MoS₂, WS₂ and WS₂, as AbA BaB CbC", "r²SCAN+rVV10": 1.081, "LDA": 1.017, "HSE06": 1.45}, {"member": "MoS₂, WS₂ and WS₂, as AbA BcB AbA", "r²SCAN+rVV10": 1.028, "LDA": 1.001, "HSE06": 1.402}, {"member": "MoS₂, WS₂ and WS₂, as AbA BcB CaC", "r²SCAN+rVV10": 0.999, "LDA": 0.97, "HSE06": 1.375}, {"member": "MoS₂, WS₂ and WS₂, as AbA BcB CbC", "r²SCAN+rVV10": 1.021, "LDA": 0.989, "HSE06": 1.396}, {"member": "MoS₂, WS₂ and WS₂, as AbA CaC AbA", "r²SCAN+rVV10": 1.091, "LDA": 1.048, "HSE06": 1.459}, {"member": "MoS₂, WS₂ and WS₂, as AbA CaC AcA", "r²SCAN+rVV10": 1.112, "LDA": 1.043, "HSE06": 1.479}, {"member": "MoS₂, WS₂ and WS₂, as AbA CaC BcB", "r²SCAN+rVV10": 1.116, "LDA": 1.056, "HSE06": 1.482}], "agreement": {"margin": 0.01, "all methods": {"on_each_member's_sign": {"agree": 9, "disagree": 0}, "on_each_pair's_order": {"agree": 24, "disagree": 2, "too_close_to_tell": 10}}, "LDA against r²SCAN+rVV10": {"on_each_member's_sign": {"agree": 9, "disagree": 0}, "on_each_pair's_order": {"agree": 27, "disagree": 1, "too_close_to_tell": 8}, "mean_difference": -0.0506, "mean_absolute_difference_as_percent_of_the_mean_size": 4.8, "mean_absolute_difference_in_changes_between_members_as_percent_of_their_mean_size": 41.2}, "HSE06 against r²SCAN+rVV10": {"on_each_member's_sign": {"agree": 9, "disagree": 0}, "on_each_pair's_order": {"agree": 32, "disagree": 0, "too_close_to_tell": 4}, "mean_difference": 0.371, "mean_absolute_difference_as_percent_of_the_mean_size": 34.8, "mean_absolute_difference_in_changes_between_members_as_percent_of_their_mean_size": 8.7}}}]}